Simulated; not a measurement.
{"formula": "RhIrTe4", "space_group": "P2/m", "property": "Mössbauer parameters", "of": {"nucleus": "193Ir"}, "method": {"name": "r²SCAN+rVV10", "program": "dft", "known_error": "These runs use's own PAW data, which differ from the ground state's."}, "notes": ["Spin–orbit coupling is left out, which can move the gradients at and beside Ir and Te. In our tests it moved some heavy elements' by next to nothing, and Bi's in Bi₂Se₃ by over half."], "values": {"sites": {"Ir": {"isomer_shift_mm_per_s": -0.33, "quadrupole_splitting_mm_per_s": 0.83, "Vzz_1e21_V_per_m2": 5.38, "asymmetry": 0.15, "Vzz_axis": "at 64° to its shortest bond (to Te)"}}}, "structure": {"cell": {"a": 5.42, "b": 3.93, "c": 6.813, "beta": 90.21}, "sites": [["Rh", "1a", 0, 0, 0], ["Ir", "1f", 0, 0.5, 0.5], ["Te", "2m", 0.254, 0, 0.3345], ["Te", "2n", 0.2519, 0.5, 0.8337]], "relaxed_in": "r²SCAN+rVV10", "starting_structure": "a calculated one from the Alexandria database"}, "ground_state": {"method": "r²SCAN+rVV10", "program": "dft", "energy_above_hull_meV_per_atom": 39, "magnetic_order": "none"}, "notes_on_the_results": {"notes": ["The parameters are for atoms at rest. Velocities are for the γ ray of 73 keV. The splitting has the sign of eQVzz, for the ground level's tabulated quadrupole moment Q of +751 mb (Stone, IAEA, INDC(NDS)-0833, 2021).", "By Löwdin's projections in the DFT code, Ir's d orbitals hold 8.13 electrons, and dxy + dx²−y² − (dxz + dyz)/2 − dz² is 0.00, with z along the axis of Vzz. These counts move charge from anions to cations, so they compare only between sites with like neighbours, and to about 0.03 electron. A positive imbalance makes Vzz more positive, but uneven p orbitals, which aren't counted, often outweigh it.", "The isomer shift is against Ir metal, from the density at the nucleus by a straight line that is fitted to the measured shifts of 7 sites. So few sites make the known error itself unsure, and five of them are complex ions, which we calculated in salts of our own choice."]}, "run_times": {"this_property": ["r²SCAN+rVV10 single point with electric field gradients (6 atoms, 2,640 k-points): 22 s on 16 vCPUs (Intel Xeon).", "r²SCAN+rVV10 single point with electric field gradients on a coarser k-mesh as a check (6 atoms, 1,296 k-points): 80 s on 4 vCPUs (Intel Xeon).", "r²SCAN+rVV10 single point (6 atoms, 630 k-points): 16 s on 16 vCPUs (Intel Xeon).", "Together these used 15 vCPU-minutes."]}}